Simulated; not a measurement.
{"step": "AlH3Cl* + Cu* → AlH2Cl* + CuH*", "face": "η₂-CuAl(001)", "about": "Part of a network of reactions for the thermal atomic layer deposition of CuAl on itself. The slab was cut from the crystal at rev-vdW-DF2's lattice (a = 12.064, b = 4.085, c = 6.914 Å), and is 11.3 Å thick, with its lowest 70% of atoms held and Al and Cu outermost. That cell is monoclinic, with β = 124.9°. In rev-vdW-DF2 it had the lowest surface energy of 43 endings of 6 low-index faces that aren't polar, each in its smallest cell, at chemical potentials midway between those of the film's equilibria with its two neighbouring solids. In rev-vdW-DF2's tests of this slab with Cl, CO and an adatom, a finer k-mesh than the energies' moved an energy of adsorption by up to 0.02 eV (1.6%), a wider cell (where the site was the same) by 0.01 eV (1.1%), and more held layers by 0.05 eV (3.6%), where the percentages are of those energies' mean size. The film is taken to be this form of the crystal, though it may grow in another, or be amorphous.", "method": "Plane-wave PAW DFT in our DFT code. rev-vdW-DF2 made the structures and vibrations, from starts that learned potentials proposed, and r²SCAN+rVV10, optB88-vdW and RPBE are single points on those structures. optB88-vdW is close kin to rev-vdW-DF2, so their agreement shows little, and RPBE has no dispersion, so it binds large fragments too weakly. A star marks what is adsorbed. Each fragment is alone in its cell on a clean face, where a film that grows is crowded and rough. Energies are electronic, with no zero-point energy unless they say so. The slab is Al60Cu55, with its lowest 80 atoms held, in a cell of 1.23 nm² by 27.5 Å, with a dipole correction. Its k-mesh is 2×2 shifted for structures and 3×3 shifted for energies, which are extrapolated from a Gaussian smearing of 0.2 eV. Each energy had a search for lower electronic states. rev-vdW-DF2's also tested for a magnet, and the other methods have spin only where it found one. Wavenumbers are with the slab held still, so by the reduced mass the stretch of a bond to one of its atoms is too low, by up to about half where that atom is much the lighter. Reactants and products are each at their lowest found, and apart, from runs that aren't among those timed here. Atoms count as bonded within 1.22 times the sum of their covalent radii plus 0.1 Å, and hollows of different stacking aren't told apart.", "search": "The learned potential PET-MAD began 18 scans and 40 guesses with the bonds half made, and refined the lowest, which it also tried at 24 other places. Another learned potential climbed from 32 copies of the lowest tops. DFT tried 1 of the lowest paths, and a lower one may exist. Moves between sites and conformers are taken to be faster than the step. One calculator jumped between all these structures, which is the likely cause of any warning on its trajectory's energy.", "known_errors": ["Against 15 barriers of small molecules on Ru, Rh, Ir and NiAl, derived from measurements (three are those of functionals that match molecular beams, one of them RPBE), the mean absolute error was 0.41 eV (46% of the mean size) in rev-vdW-DF2, 0.50 (55%) in r²SCAN+rVV10, 0.35 (39%) in optB88-vdW and 0.16 (18%) in RPBE. On average rev-vdW-DF2 put the 7 from the gas 0.56 eV (77%) too low, the 5 splittings on the surface 0.29 eV (31%) too low and the 3 recombinations 0.28 eV (22%) too high. In rev-vdW-DF2, 29 differences between them of over 0.2 eV (0.87 on average) were 58% off, and 86% had the right sign. So rev-vdW-DF2 missed our pass mark (0.2 eV and 25%, with differences under 50% off and 85% right in sign). RPBE met it. Trends between faces are barely tested. No measured case had a halogen, a precursor or a large ligand, or was on Mo or a silicide.", "In all 26 whole reactions that were checked against tabulated enthalpies (of metal halides, carbonyls and RuO₄), all four methods put the way from the gaseous precursor to the film too far uphill, by a mean 1.6 to 1.9 eV a molecule (47% to 57% of the mean size). Their spread doesn't show this error, and how it's shared among the steps is unknown.", "A random 162 steps were searched again on PET-MAD alone, about three times as hard and from another seed. In rev-vdW-DF2 its top was over 0.1 eV lower (about 14% of a typical barrier) in 24, and that much higher in 11. Only 10 of the lower ones were converged saddles that lead to the products, and those were at most 0.5 eV lower.", "As a test of the program alone, VASP made r²SCAN+rVV10 single points on the same structures for 1099 steps of smaller fragments without spin. Its barriers differed from our DFT code's by a mean 0.004 eV (0.6% of their mean size), and by at most 0.03."], "outcome": "In DFT a rough band between a minimum of the reactants and one of the products showed no saddle above both, so the top is the highest minimum on it.", "top_above_the_reactants_eV": {"rev-vdW-DF2": 0.43, "r²SCAN+rVV10": 0.3, "optB88-vdW": 0.54, "RPBE": 0.62, "range": "0.32 eV, 68% of their mean size (0.24 eV without RPBE)"}, "reaction_energy_eV": {"rev-vdW-DF2": -0.28, "r²SCAN+rVV10": -0.38, "optB88-vdW": -0.24, "RPBE": -0.31, "range": "0.14 eV, 46% of their mean size (0.14 eV without RPBE)", "signs": "agree"}, "rates": {"about": "By transition-state theory, at kT/h over the highest in free energy of the top and the two sides, with no tunnelling, diffusion or count of equivalent paths. Where two fragments meet, a constant is per site, and is to be multiplied by both coverages. The adsorbate's atoms vibrate harmonically on a rigid slab, with imaginary modes and those under 50 cm⁻¹ raised to that, which understates the entropy of what is loosely bound.", "°C": [200, 300, 400], "forward": {"rev-vdW-DF2_zero_point_change_to_the_top_eV": -0.04, "rev-vdW-DF2_prefactor_over_the_top_at_300_°C_per_s": "4.8e+12", "log10_rate_constant_per_s": {"rev-vdW-DF2": [8.4, 9.2, 9.8], "r²SCAN+rVV10": [9.8, 10.4, 10.8], "optB88-vdW": [7.3, 8.3, 9.0], "RPBE": [6.4, 7.6, 8.4], "range": [3.4, 2.8, 2.4], "range_without_RPBE": [2.5, 2.1, 1.8]}}, "backward": {"rev-vdW-DF2_zero_point_change_to_the_top_eV": -0.02, "rev-vdW-DF2_prefactor_over_the_top_at_300_°C_per_s": "2.7e+12", "log10_rate_constant_per_s": {"rev-vdW-DF2": [5.0, 6.4, 7.3], "r²SCAN+rVV10": [5.3, 6.6, 7.6], "optB88-vdW": [4.3, 5.8, 6.9], "RPBE": [2.7, 4.5, 5.7], "range": [2.6, 2.1, 1.9], "range_without_RPBE": [1.0, 0.8, 0.7]}}}, "in_rev-vdW-DF2": {"apart": {"AlH3Cl*": "Al to 3 Al and 2 Cu; H to 1 Al (×3)", "Cu*": "Cu to 3 Al and 2 Cu", "AlH2Cl*": "Al to 3 Al and 1 Cu; H to 1 Al (×2)", "CuH*": "Cu to 3 Al and 2 Cu; H to 1 Al"}, "along_the_path": {"before": {"eV_against_the_top_on_the_structures_mesh": 0.0, "parting_Al1–H4_Å": 1.84, "forming_H4–Cu6_Å": 2.32, "bonded": "Al to 3 Al and 2 Cu; Cl to 1 Al; H to 1 Al (×2); H to 1 Cu; Cu to 3 Al and 2 Cu"}, "top": {"eV_against_the_top_on_the_structures_mesh": 0.0, "parting_Al1–H4_Å": 1.84, "forming_H4–Cu6_Å": 2.32, "bonded": "Al to 3 Al and 2 Cu; Cl to 1 Al; H to 1 Al (×2); H to 1 Cu; Cu to 3 Al and 2 Cu"}, "after": {"eV_against_the_top_on_the_structures_mesh": 0.0, "parting_Al1–H4_Å": 2.36, "forming_H4–Cu6_Å": 1.76, "bonded": "Al to 3 Al and 2 Cu; Cl to 1 Al; H to 1 Al (×2); H to 1 Cu; Cu to 3 Al and 2 Cu"}}, "at_the_top": {"bonds_to_the_slab_Å": {"Al1–Cu(s)": [2.48, 2.6], "Al1–Al(s)": [2.65, 2.66, 3.06], "Cl2–Al(s)": [2.45], "H3–Al(s)": [1.74], "H4–Al(s)": [1.77], "H5–Cu(s)": [1.75], "Cu6–Al(s)": [2.46, 2.46, 2.5], "Cu6–Cu(s)": [2.53, 2.6]}, "own_bonds_Å": {"Al1–Cl2": 2.26, "Al1–H3": 1.77, "Al1–H4": 1.84, "Al1–H5": 1.72}, "bader_charge_e": -1.61, "bader_charges_e": {"Al1": 2.09, "Cl2": -0.86, "H3": -0.83, "H4": -0.79, "H5": -0.58, "Cu6": -0.63}, "work_function_eV": {"clean": 4.09, "with_it": 4.27}, "d_band_centre_of_the_bonded_atoms_when_clean_eV": -3.59, "largest_move_of_a_slab_atom_Å": 0.37, "wavenumbers_cm-1": "93 110 123 126 139 148 203 250 383 521 613 753 824 920 1189 1245 1313 1377", "structure_Å": "Al1 0.00 0.00 1.54; Cl2 1.03 1.81 2.43; H3 1.53 -0.87 1.71; H4 -1.56 0.97 1.64; H5 -0.86 -1.47 1.79; Cu6 -3.33 2.39 1.19; Cu(s) 0.19 0.25 -1.04; Al(s) 1.37 2.30 0.05; Cu(s) -0.99 -1.73 0.06; Al(s) 1.65 -1.51 0.10; Al(s) -2.06 0.61 -0.02; Cu(s) -3.37 2.28 -1.34; Al(s) -2.18 4.29 0.13; Cu(s) -4.51 0.42 -0.03; Al(s) -5.51 2.71 0.09"}}, "run_times": ["a search for a fragment's poses with the learned potential PET-MAD (120 atoms): 266 s on 16 vCPUs (AMD EPYC).", "a search for a step's saddles with the learned potential PET-MAD (121 atoms): 1,478 s on 16 vCPUs (AMD EPYC).", "rev-vdW-DF2 search for a saddle and its ends in our DFT code, with the learned potential PET-MAD choosing the steps (121 atoms): 1,327 s on 16 vCPUs (AMD EPYC).", "rev-vdW-DF2 relaxation of a slab in our DFT code (115 atoms): 109 s on 16 vCPUs (Intel Xeon).", "rev-vdW-DF2 single point on a slab in our DFT code, with a search for lower electronic states, 3 runs (115 to 121 atoms): 61 to 696 s each on 16 vCPUs (AMD EPYC, Intel Xeon).", "r²SCAN+rVV10 single point on a slab in our DFT code, with a search for lower electronic states, 2 runs (115 to 121 atoms): 171 to 192 s each on 16 vCPUs (AMD EPYC).", "optB88-vdW single point on a slab in our DFT code, with a search for lower electronic states, 2 runs (115 to 121 atoms): 182 to 266 s each on 16 vCPUs (Intel Xeon).", "RPBE single point on a slab in our DFT code, with a search for lower electronic states, 2 runs (115 to 121 atoms): 43 to 56 s each on 16 vCPUs (AMD EPYC).", "searches for saddles and their ends with a learned potential, and not DFT (121 atoms): 23 s on one shared H100.", "rev-vdW-DF2 force constants of an adsorbate by finite differences in our DFT code (121 atoms): 1,175 s on 16 vCPUs (Intel Xeon)."]}